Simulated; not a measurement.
{"material": "amorphous Fe₆₅B₂₅Ta₁₀", "nominal_atomic_percent": {"B": 25.0, "Fe": 65.0, "Ta": 10.0}, "how_its_cells_were_made": "The learned potential PET-OMat-S 1.0 cooled 4 melts of about 100 atoms (starting temperature 3300 to 3800 K) at 90 to 110 K/ps, with its pressure corrected to DFT's, to 45% of their starting temperature, and then to 300 K in a few ps. VASP, in r²SCAN at one k-point, with collinear spin from a ferromagnetic start, then relaxed each glass's atoms and volume at 0 K. So fast a quench leaves more disorder than a real glass has, and the composition may really crystallise or unmix.", "cell": "Number 1 of 4. One cell's values scatter about the glass's.", "atoms_in_the_cell": {"B": 24, "Fe": 63, "Ta": 10}, "structure": {"method": "A learned potential's quench, relaxed in r²SCAN by VASP.", "cubic_cell_side_angstrom": 10.162, "positions_angstrom": {"B": [[9.08, 0.14, 5.12], [6.08, 8.46, 1.98], [0.01, 9.36, 0.74], [7.69, 1.1, 2.48], [3.01, 4.85, 5.56], [7.82, 0.7, 9.31], [7.57, 4.89, 3.41], [9.71, 2.57, 7.45], [7.78, 6.52, 8.44], [9.14, 7.79, 3.39], [0.6, 2.7, 4.42], [9.32, 9.45, 6.67], [2.03, 6.0, 2.19], [7.88, 3.09, 7.19], [3.56, 8.45, 6.96], [4.16, 7.21, 9.94], [5.08, 0.84, 0.73], [1.09, 6.68, 8.46], [6.08, 0.42, 6.62], [5.93, 7.39, 4.94], [1.99, 0.16, 8.61], [4.86, 2.65, 0.16], [6.2, 3.44, 9.59], [0.17, 2.6, 0.28]], "Fe": [[7.23, 8.91, 7.92], [9.54, 4.25, 3.81], [4.91, 4.62, 6.5], [0.43, 4.21, 8.9], [4.54, 5.09, 9.65], [1.64, 2.2, 8.26], [3.08, 2.82, 6.14], [8.7, 8.41, 9.81], [6.0, 2.47, 6.31], [4.33, 2.28, 2.18], [4.81, 8.4, 3.62], [0.77, 6.77, 3.6], [4.34, 3.02, 8.3], [0.5, 4.74, 1.39], [9.33, 1.51, 3.5], [1.05, 2.42, 2.27], [0.05, 8.43, 5.16], [5.43, 6.8, 8.07], [3.16, 0.22, 2.32], [1.97, 8.66, 10.03], [6.67, 4.58, 8.02], [4.34, 3.6, 4.22], [8.67, 6.0, 2.02], [1.41, 0.82, 0.49], [8.63, 3.27, 1.8], [4.13, 6.73, 5.96], [2.66, 4.72, 7.79], [2.2, 6.06, 0.09], [7.02, 6.55, 6.42], [8.18, 9.05, 2.05], [4.68, 8.99, 8.76], [2.36, 1.62, 4.13], [7.77, 8.58, 5.27], [5.93, 1.27, 8.69], [4.46, 6.59, 1.79], [0.89, 3.75, 6.22], [5.35, 8.82, 6.14], [7.2, 0.65, 4.59], [6.8, 2.77, 3.57], [5.86, 0.27, 2.51], [9.01, 4.96, 7.23], [2.57, 8.02, 2.23], [7.26, 4.31, 5.43], [6.65, 9.69, 0.28], [8.55, 2.66, 9.18], [8.05, 0.95, 7.04], [8.88, 2.55, 5.49], [3.17, 6.28, 3.94], [3.53, 0.95, 9.73], [4.41, 8.94, 0.94], [5.58, 5.55, 4.09], [8.81, 6.25, 4.83], [6.8, 1.99, 0.84], [7.03, 7.17, 3.19], [3.38, 4.48, 2.07], [0.31, 7.41, 1.33], [3.04, 6.99, 8.25], [1.86, 4.28, 3.9], [9.38, 7.49, 7.38], [9.63, 6.28, 9.57], [9.13, 0.96, 1.0], [7.93, 4.76, 10.05], [1.5, 8.7, 7.39]], "Ta": [[4.72, 0.91, 4.57], [1.21, 6.3, 6.08], [0.8, 0.92, 6.07], [2.6, 8.89, 4.88], [3.68, 0.62, 7.12], [2.51, 3.3, 0.13], [9.93, 0.23, 8.73], [6.59, 7.08, 0.23], [0.6, 9.7, 2.94], [6.0, 4.42, 1.67]]}}, "density": {"method": "The volume that VASP's r²SCAN gave after the learned potential's quench.", "known_error": "Against 31 measured amorphous metals it was 3% high on average, and its root-mean-square error in a change was 9%.", "g_per_cm3": 8.84}}